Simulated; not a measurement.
{"formula": "In3CrF6", "space_group": "R-3", "property": "shifts of the vibrations at Γ with pressure", "method": {"name": "harmonic modes at Γ, from force constants by displacements in r²SCAN+U, in cells with 2% less and more volume, with the shape and atoms relaxed, in the same magnetic order", "program": "The DFT code, with our own scripts for the modes and their slopes", "known_error": "We haven't tested a magnet's slopes against measurement, but in 14 insulators without moments, half of 62 measured slopes, all under 10 cm⁻¹ per GPa, were met within 0.4."}, "notes": ["A Grüneisen parameter is −d ln ν/d ln V, and a slope is that times the frequency over the bulk modulus, both at zero pressure and 0 K.", "Under 50 cm⁻¹ neither a Grüneisen parameter nor a slope counts as a value, since a small error in the forces can change them much.", "In our tests, two codes' Grüneisen parameters differed by up to 0.15 for lines above 170 cm⁻¹, and mostly by up to 0.4 for those from 90 to 150, and none under 90 was compared. For a line near 90 cm⁻¹ that pressure softens fast, they were −5.9 and −4.4.", "Polar modes are taken at their transverse frequencies.", "The remaining notes are on the crystal's structure and ground state.", "In our tests on five chlorides and bromides, the gap in r²SCAN with a U was up to 1.5 eV too narrow. We have tested no fluoride, whose gap may be several eV too narrow.", "r²SCAN+U can choose the wrong magnetic order, or give one to a crystal that really has none."], "caution": "The crystal's structure or ground state is in some doubt; see the notes after the results.", "values": {"highest_mode_slope_cm-1_per_GPa": 3.0, "highest_mode_gruneisen_parameter": 0.15, "least_gruneisen_parameter_of_modes_from_50_cm-1": -0.34, "modes": [{"frequency_cm-1": 30, "symmetry": "Eu", "allowed_in": "infrared", "gruneisen_parameter": null, "slope_cm-1_per_GPa": null, "kinetic_energy_and_motion": "In 99%"}, {"frequency_cm-1": 34, "symmetry": "Eg", "allowed_in": "Raman", "gruneisen_parameter": null, "slope_cm-1_per_GPa": null, "kinetic_energy_and_motion": "In 94%"}, {"frequency_cm-1": 44, "symmetry": "Ag", "allowed_in": "Raman", "gruneisen_parameter": null, "slope_cm-1_per_GPa": null, "kinetic_energy_and_motion": "In 97%"}, {"frequency_cm-1": 46, "symmetry": "Au", "allowed_in": "infrared", "gruneisen_parameter": null, "slope_cm-1_per_GPa": null, "kinetic_energy_and_motion": "In 44%, F 40%, Cr 16%; shifts CrF₆ groups"}, {"frequency_cm-1": 57, "symmetry": "Au", "allowed_in": "infrared", "gruneisen_parameter": 2.3, "slope_cm-1_per_GPa": 5.3, "kinetic_energy_and_motion": "In 66%, F 26%"}, {"frequency_cm-1": 60, "symmetry": "Eu", "allowed_in": "infrared", "gruneisen_parameter": 1.7, "slope_cm-1_per_GPa": 4.0, "kinetic_energy_and_motion": "In 77%, F 16%"}, {"frequency_cm-1": 61, "symmetry": "Eg", "allowed_in": "Raman", "gruneisen_parameter": 1.4, "slope_cm-1_per_GPa": 3.5, "kinetic_energy_and_motion": "In 88%"}, {"frequency_cm-1": 76, "symmetry": "Ag", "allowed_in": "Raman", "gruneisen_parameter": 3.4, "slope_cm-1_per_GPa": 10.4, "kinetic_energy_and_motion": "In 88%"}, {"frequency_cm-1": 82, "symmetry": "Au", "allowed_in": "infrared", "gruneisen_parameter": 2.4, "slope_cm-1_per_GPa": 7.8, "kinetic_energy_and_motion": "F 41%, In 41%, Cr 18%; shifts CrF₆ groups"}, {"frequency_cm-1": 93, "symmetry": "Au", "allowed_in": "infrared", "gruneisen_parameter": 2.2, "slope_cm-1_per_GPa": 8.2, "kinetic_energy_and_motion": "In 74%, F 23%"}, {"frequency_cm-1": 93, "symmetry": "Ag", "allowed_in": "Raman", "gruneisen_parameter": 1.8, "slope_cm-1_per_GPa": 6.6, "kinetic_energy_and_motion": "In 61%, F 39%"}, {"frequency_cm-1": 94, "symmetry": "Eg", "allowed_in": "Raman", "gruneisen_parameter": 1.6, "slope_cm-1_per_GPa": 6.2, "kinetic_energy_and_motion": "F 82%, In 18%; turns CrF₆ groups"}, {"frequency_cm-1": 100, "symmetry": "Eg", "allowed_in": "Raman", "gruneisen_parameter": 2.4, "slope_cm-1_per_GPa": 9.5, "kinetic_energy_and_motion": "In 55%, F 45%"}, {"frequency_cm-1": 103, "symmetry": "Eu", "allowed_in": "infrared", "gruneisen_parameter": -0.2, "slope_cm-1_per_GPa": -1.0, "kinetic_energy_and_motion": "F 53%, In 26%, Cr 21%; shifts CrF₆ groups"}, {"frequency_cm-1": 128, "symmetry": "Eu", "allowed_in": "infrared", "gruneisen_parameter": 0.8, "slope_cm-1_per_GPa": 4.3, "kinetic_energy_and_motion": "F 63%, In 22%; shifts CrF₆ groups"}, {"frequency_cm-1": 136, "symmetry": "Eg", "allowed_in": "Raman", "gruneisen_parameter": 0.9, "slope_cm-1_per_GPa": 5.1, "kinetic_energy_and_motion": "F 58%, In 42%"}, {"frequency_cm-1": 138, "symmetry": "Ag", "allowed_in": "Raman", "gruneisen_parameter": 0.2, "slope_cm-1_per_GPa": 1.2, "kinetic_energy_and_motion": "F 64%, In 36%; turns CrF₆ groups"}, {"frequency_cm-1": 160, "symmetry": "Ag", "allowed_in": "Raman", "gruneisen_parameter": 0.3, "slope_cm-1_per_GPa": 2.2, "kinetic_energy_and_motion": "F 85%, In 15%; turns CrF₆ groups"}, {"frequency_cm-1": 183, "symmetry": "Eu", "allowed_in": "infrared", "gruneisen_parameter": 0.37, "slope_cm-1_per_GPa": 2.7, "kinetic_energy_and_motion": "F 99%; bends CrF₆ groups"}, {"frequency_cm-1": 194, "symmetry": "Au", "allowed_in": "infrared", "gruneisen_parameter": 0.33, "slope_cm-1_per_GPa": 2.6, "kinetic_energy_and_motion": "F 97%; bends CrF₆ groups"}, {"frequency_cm-1": 202, "symmetry": "Ag", "allowed_in": "Raman", "gruneisen_parameter": 0.13, "slope_cm-1_per_GPa": 1.1, "kinetic_energy_and_motion": "F 99%; bends CrF₆ groups"}, {"frequency_cm-1": 205, "symmetry": "Eu", "allowed_in": "infrared", "gruneisen_parameter": 0.45, "slope_cm-1_per_GPa": 3.7, "kinetic_energy_and_motion": "F 92%; bends CrF₆ groups"}, {"frequency_cm-1": 228, "symmetry": "Au", "allowed_in": "infrared", "gruneisen_parameter": 0.09, "slope_cm-1_per_GPa": 0.8, "kinetic_energy_and_motion": "F 89%; bends CrF₆ groups"}, {"frequency_cm-1": 236, "symmetry": "Ag", "allowed_in": "Raman", "gruneisen_parameter": 0.5, "slope_cm-1_per_GPa": 4.7, "kinetic_energy_and_motion": "F 98%; bends CrF₆ groups"}, {"frequency_cm-1": 237, "symmetry": "Eg", "allowed_in": "Raman", "gruneisen_parameter": 0.2, "slope_cm-1_per_GPa": 1.9, "kinetic_energy_and_motion": "F 97%; bends CrF₆ groups"}, {"frequency_cm-1": 254, "symmetry": "Eg", "allowed_in": "Raman", "gruneisen_parameter": 0.01, "slope_cm-1_per_GPa": 0.1, "kinetic_energy_and_motion": "F 99%; bends CrF₆ groups"}, {"frequency_cm-1": 257, "symmetry": "Au", "allowed_in": "infrared", "gruneisen_parameter": -0.34, "slope_cm-1_per_GPa": -3.5, "kinetic_energy_and_motion": "F 85%; bends CrF₆ groups"}, {"frequency_cm-1": 278, "symmetry": "Eu", "allowed_in": "infrared", "gruneisen_parameter": -0.06, "slope_cm-1_per_GPa": -0.6, "kinetic_energy_and_motion": "F 81%, Cr 17%; bends CrF₆ groups"}, {"frequency_cm-1": 285, "symmetry": "Eu", "allowed_in": "infrared", "gruneisen_parameter": 0.1, "slope_cm-1_per_GPa": 1.2, "kinetic_energy_and_motion": "F 78%, Cr 20%; bends CrF₆ groups"}, {"frequency_cm-1": 303, "symmetry": "Au", "allowed_in": "infrared", "gruneisen_parameter": -0.04, "slope_cm-1_per_GPa": -0.4, "kinetic_energy_and_motion": "F 78%, Cr 18%; bends CrF₆ groups"}, {"frequency_cm-1": 394, "symmetry": "Eg", "allowed_in": "Raman", "gruneisen_parameter": 0.25, "slope_cm-1_per_GPa": 4.0, "kinetic_energy_and_motion": "F 100%; stretches Cr–F antisymmetrically"}, {"frequency_cm-1": 411, "symmetry": "Eg", "allowed_in": "Raman", "gruneisen_parameter": 0.34, "slope_cm-1_per_GPa": 5.7, "kinetic_energy_and_motion": "F 100%; stretches Cr–F antisymmetrically"}, {"frequency_cm-1": 457, "symmetry": "Au", "allowed_in": "infrared", "gruneisen_parameter": 0.33, "slope_cm-1_per_GPa": 6.0, "kinetic_energy_and_motion": "Cr 52%, F 48%; stretches Cr–F antisymmetrically"}, {"frequency_cm-1": 459, "symmetry": "Eu", "allowed_in": "infrared", "gruneisen_parameter": 0.32, "slope_cm-1_per_GPa": 5.9, "kinetic_energy_and_motion": "Cr 52%, F 48%; stretches Cr–F antisymmetrically"}, {"frequency_cm-1": 487, "symmetry": "Au", "allowed_in": "infrared", "gruneisen_parameter": 0.29, "slope_cm-1_per_GPa": 5.6, "kinetic_energy_and_motion": "F 50%, Cr 50%; stretches Cr–F antisymmetrically"}, {"frequency_cm-1": 495, "symmetry": "Ag", "allowed_in": "Raman", "gruneisen_parameter": 0.1, "slope_cm-1_per_GPa": 1.9, "kinetic_energy_and_motion": "F 100%; stretches Cr–F symmetrically"}, {"frequency_cm-1": 496, "symmetry": "Eu", "allowed_in": "infrared", "gruneisen_parameter": 0.29, "slope_cm-1_per_GPa": 5.8, "kinetic_energy_and_motion": "Cr 52%, F 48%; stretches Cr–F antisymmetrically"}, {"frequency_cm-1": 503, "symmetry": "Ag", "allowed_in": "Raman", "gruneisen_parameter": 0.15, "slope_cm-1_per_GPa": 3.0, "kinetic_energy_and_motion": "F 100%; stretches Cr–F symmetrically"}], "bulk_modulus_GPa": 25, "percent_change_of_axes_for_1_percent_of_volume": {"a": 0.3, "c": 0.4}}, "structure": {"cell": {"a": 8.914, "c": 14.353}, "sites": [["In", "18f", 0.0294, 0.2395, 0.2502], ["Cr", "3a", 0, 0, 0], ["Cr", "3b", 0, 0, 0.5], ["F", "18f", 0.0898, 0.2071, 0.5738], ["F", "18f", 0.0991, 0.8951, 0.9223]], "relaxed_in": "r²SCAN+U (U = 1 eV on Cr)", "starting_structure": "a calculated one from the Alexandria database"}, "ground_state": {"method": "r²SCAN+U", "program": "dft", "energy_above_hull_meV_per_atom": 20, "magnetic_order": "ferromagnetic", "kind_of_order_is_decided_in_this_method": false}, "notes_on_the_results": {"notes": ["A separate calculation of its harmonic spectrum, by frozen waves, found no imaginary mode at its own wavevectors.", "The remaining notes are on the crystal's structure and ground state.", "The magnetic order is undecided, since the lowest states are too close to rank with confidence.", "The gap depends on the order: in r²SCAN+U and on the same k-points, another state, with opposed spins and no net moment, has a gap that is 0.18 eV wider."]}, "run_times": {"this_property": ["r²SCAN+U relaxation in a fixed cell, 5 runs (20 atoms, 162 k-points, spin-polarised): from 17 s (1 step) to 38 s (4 steps) on 16 vCPUs (AMD EPYC), summing to 2.3 min.", "r²SCAN+U finite-difference Γ-point phonons with their ground state, 3 runs (20 atoms, 50 k-points, spin-polarised): 5.0 to 7.4 min each on 16 vCPUs (Intel Xeon), summing to 18 min.", "Together these used 5.3 vCPU-hours."]}}